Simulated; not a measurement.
{"material": "amorphous Zr₀.₆Sn₀.₄O₂ on GaN", "family": "amorphous insulators on GaN and silicon carbide", "design": {"channel": "GaN", "host": "Zr", "guest": "Sn", "share": 0.4, "nitrogen": 0}, "what": "one periodic stack of amorphous Zr₀.₆Sn₀.₄O₂ and GaN(0001), with two interfaces", "formula": "Ga120Sn14Zr21H18N120O79", "method": "Quenched from the melt with the learned potential PET-MAD, and partly relaxed in r²SCAN with the channel's inner planes held. The barriers use this stack's line-up, HSE06 edges for the channel, and dielectric-dependent PBE0 edges for the vibrating glass. The channel is two mirrored halves, whose backs are capped with hydrogen and face each other across a gap.", "check_against_measurements": {"summary": "Barriers for holes were compared with 18 photoemission values from three groups, mostly of simple oxides on GaN. A change of insulator within one group's values was 0.63 eV off, against 1.03 eV for predicting no change, but among the metal oxides alone it was hardly better than predicting no change. Barriers for electrons failed the same check (1.6 eV off, no better than no change), and oxynitrides, the interface's own dipole and the other properties are unchecked.", "properties": {"barrier for holes": {"bar": "missed, with an error in a change of 0.63 eV, where 0.5 was allowed and predicting no change gives 1.03", "least_change_taken_as_resolved": "0.65 eV"}}, "failed": {"barrier for electrons": "an error in a change of 1.63 eV, against a bar of 0.50 and 1.60 for predicting no change"}}, "known_limit": "Against 12 measured cases on GaN and SiC, ten of this method's conduction edges were within about 0.8 eV, as often high as low. MgO's was about 3 eV too low, and that of an oxide of Al and Ti 1.5 eV too high. So a change in the barrier for electrons between insulators was no better than predicting none.", "caveats": ["By our own rule, a cell is partly crystallised if its cations' strongest Bragg peak is over half a perfect crystal's. Glassy ones have 0.15 to 0.4 of it, and some lie between.", "The hybrid's gaps of these glasses can miss those of real films by about 2 eV either way. Silica's is 9.9 eV against a measured 8.9 (Afanas'ev and Stesmans, 2000), and MgO's barriers on GaN are 2.3 eV for holes and 0.1 for electrons, against a measured 1.2 and 2.8 (Supardan and colleagues, 2019)."], "against_photoemission": "This very pair wasn't compared. In the check's ZrO₂ on GaN, the insulator's conduction edge over the channel's valence edge is 0.32 eV below one group's measured value, and the barrier for holes is 0.75 eV above one group's measured value. This design may miss by another amount.", "quench_ps": 13.8, "partly_crystallised": false, "strongest_bragg_peak_of_the_cations": 0.251, "barriers_ev": {"electrons": 0.434, "holes": 1.044}, "r2scan_gap_at_one_k_point_ev": 2.353, "largest_force_left_ev_angstrom": 0.103, "structure_from_learned_potential": {"lattice_angstrom": [[9.567, 5.524, 0.0], [-9.567, 5.524, 0.0], [0.0, 0.0, 45.422]], "sites_fractional": [["Ga", 0.0005, 0.5037, 0.6191], ["Ga", 0.1729, 0.8324, 0.6191], ["Ga", 0.0046, 0.0048, 0.619], ["Ga", 0.1741, 0.3346, 0.6185], ["Ga", 0.3317, 0.6606, 0.6154], ["Ga", 0.3385, 0.1679, 0.6154], ["Ga", 0.5064, 0.5063, 0.6198], ["Ga", 0.6749, 0.8404, 0.6181], ["Ga", 0.5017, 0.9989, 0.6158], ["Ga", 0.6697, 0.3323, 0.6178], ["Ga", 0.8362, 0.6714, 0.6178], ["Ga", 0.84, 0.1714, 0.6182], ["N", 0.1664, 0.6652, 0.6029], ["N", 0.3346, 0.9988, 0.6027], ["N", 0.1707, 0.168, 0.6034], ["N", 0.3385, 0.4981, 0.6031], ["N", 0.5024, 0.8309, 0.6038], ["N", 0.5057, 0.3386, 0.6043], ["N", 0.6703, 0.6712, 0.6037], ["N", 0.8406, 0.0066, 0.6034], ["N", 0.6708, 0.1659, 0.6033], ["N", 0.833, 0.5018, 0.6037], ["N", 0.007, 0.8384, 0.6049], ["N", 0.0075, 0.339, 0.6049], ["Ga", 0.1659, 0.6663, 0.5605], ["Ga", 0.3327, 0.999, 0.5602], ["Ga", 0.1665, 0.1667, 0.5606], ["Ga", 0.3342, 0.499, 0.5605], ["Ga", 0.5008, 0.8328, 0.5606], ["Ga", 0.5014, 0.3351, 0.561], ["Ga", 0.6668, 0.667, 0.561], ["Ga", 0.8345, 0.001, 0.5607], ["Ga", 0.6677, 0.1668, 0.5605], ["Ga", 0.8334, 0.5004, 0.5609], ["Ga", 0.0014, 0.8345, 0.5614], ["Ga", 0.0014, 0.3346, 0.5613], ["N", 0.0, 0.5, 0.5464], ["N", 0.1667, 0.8333, 0.5464], ["N", 0.0, 0.0, 0.5464], ["N", 0.1667, 0.3333, 0.5464], ["N", 0.3333, 0.6667, 0.5464], ["N", 0.3333, 0.1667, 0.5464], ["N", 0.5, 0.5, 0.5464], ["N", 0.6667, 0.8333, 0.5464], ["N", 0.5, 0.0, 0.5464], ["N", 0.6667, 0.3333, 0.5464], ["N", 0.8333, 0.6667, 0.5464], ["N", 0.8333, 0.1667, 0.5464], ["Ga", 0.0, 0.5, 0.5034], ["Ga", 0.1667, 0.8333, 0.5034], ["Ga", 0.0, 0.0, 0.5034], ["Ga", 0.1667, 0.3333, 0.5034], ["Ga", 0.3333, 0.6667, 0.5034], ["Ga", 0.3333, 0.1667, 0.5034], ["Ga", 0.5, 0.5, 0.5034], ["Ga", 0.6667, 0.8333, 0.5034], ["Ga", 0.5, 0.0, 0.5034], ["Ga", 0.6667, 0.3333, 0.5034], ["Ga", 0.8333, 0.6667, 0.5034], ["Ga", 0.8333, 0.1667, 0.5034], ["N", 0.1667, 0.6667, 0.4893], ["N", 0.3333, 1.0, 0.4893], ["N", 0.1667, 0.1667, 0.4893], ["N", 0.3333, 0.5, 0.4893], ["N", 0.5, 0.8333, 0.4893], ["N", 0.5, 0.3333, 0.4893], ["N", 0.6667, 0.6667, 0.4893], ["N", 0.8333, 1.0, 0.4893], ["N", 0.6667, 0.1667, 0.4893], ["N", 0.8333, 0.5, 0.4893], ["N", 0.0, 0.8333, 0.4893], ["N", 1.0, 0.3333, 0.4893], ["Ga", 0.1667, 0.6667, 0.4462], ["Ga", 0.3333, 1.0, 0.4462], ["Ga", 0.1667, 0.1667, 0.4462], ["Ga", 0.3333, 0.5, 0.4462], ["Ga", 0.5, 0.8333, 0.4462], ["Ga", 0.5, 0.3333, 0.4462], ["Ga", 0.6667, 0.6667, 0.4462], ["Ga", 0.8333, 1.0, 0.4462], ["Ga", 0.6667, 0.1667, 0.4462], ["Ga", 0.8333, 0.5, 0.4462], ["Ga", 0.0, 0.8333, 0.4462], ["Ga", 1.0, 0.3333, 0.4462], ["N", 0.0, 0.5, 0.4321], ["N", 0.1667, 0.8333, 0.4321], ["N", 0.0, 0.0, 0.4321], ["N", 0.1667, 0.3333, 0.4321], ["N", 0.3333, 0.6667, 0.4321], ["N", 0.3333, 0.1667, 0.4321], ["N", 0.5, 0.5, 0.4321], ["N", 0.6667, 0.8333, 0.4321], ["N", 0.5, 0.0, 0.4321], ["N", 0.6667, 0.3333, 0.4321], ["N", 0.8333, 0.6667, 0.4321], ["N", 0.8333, 0.1667, 0.4321], ["Ga", 0.0, 0.5, 0.389], ["Ga", 0.1667, 0.8333, 0.389], ["Ga", 0.0, 0.0, 0.389], ["Ga", 0.1667, 0.3333, 0.389], ["Ga", 0.3333, 0.6667, 0.389], ["Ga", 0.3333, 0.1667, 0.389], ["Ga", 0.5, 0.5, 0.389], ["Ga", 0.6667, 0.8333, 0.389], ["Ga", 0.5, 0.0, 0.389], ["Ga", 0.6667, 0.3333, 0.389], ["Ga", 0.8333, 0.6667, 0.389], ["Ga", 0.8333, 0.1667, 0.389], ["N", 0.1667, 0.6667, 0.3749], ["N", 0.3333, 1.0, 0.3749], ["N", 0.1667, 0.1667, 0.3749], ["N", 0.3333, 0.5, 0.3749], ["N", 0.5, 0.8333, 0.3749], ["N", 0.5, 0.3333, 0.3749], ["N", 0.6667, 0.6667, 0.3749], ["N", 0.8333, 1.0, 0.3749], ["N", 0.6667, 0.1667, 0.3749], ["N", 0.8333, 0.5, 0.3749], ["N", 0.0, 0.8333, 0.3749], ["N", 1.0, 0.3333, 0.3749], ["H", 0.3333, 1.0, 0.3524], ["H", 0.1667, 0.1667, 0.3524], ["H", 0.3333, 0.5, 0.3524], ["H", 0.5, 0.8333, 0.3524], ["H", 0.6667, 0.6667, 0.3524], ["H", 0.6667, 0.1667, 0.3524], ["H", 0.8333, 0.5, 0.3524], ["H", 0.0, 0.8333, 0.3524], ["H", 1.0, 0.3333, 0.3524], ["Ga", 0.9969, 0.4972, 0.9992], ["Ga", 0.163, 0.8317, 0.9984], ["Ga", 0.9948, 0.9971, 0.0005], ["Ga", 0.1643, 0.3323, 0.9991], ["Ga", 0.3291, 0.6625, 0.9989], ["Ga", 0.3287, 0.1639, 0.0018], ["Ga", 0.4978, 0.4963, 0.9999], ["Ga", 0.6655, 0.8323, 0.0026], ["Ga", 0.4969, 0.9963, 0.9994], ["Ga", 0.6636, 0.3325, 0.9985], ["Ga", 0.8295, 0.6652, 0.0003], ["Ga", 0.8302, 0.1636, 0.9999], ["N", 0.1638, 0.6648, 0.0127], ["N", 0.3307, 0.9969, 0.0138], ["N", 0.1616, 0.1656, 0.0144], ["N", 0.3312, 0.4983, 0.0136], ["N", 0.4935, 0.8291, 0.0143], ["N", 0.4982, 0.33, 0.0143], ["N", 0.6616, 0.663, 0.0149], ["N", 0.8321, 0.0003, 0.0151], ["N", 0.6632, 0.1648, 0.0131], ["N", 0.8313, 0.4973, 0.0137], ["N", 0.9972, 0.8317, 0.014], ["N", 0.9981, 0.3315, 0.0138], ["Ga", 0.1664, 0.6666, 0.0563], ["Ga", 0.333, 0.9991, 0.0568], ["Ga", 0.1658, 0.1669, 0.0572], ["Ga", 0.3333, 0.5, 0.0567], ["Ga", 0.4985, 0.8326, 0.057], ["Ga", 0.5005, 0.3332, 0.0571], ["Ga", 0.666, 0.6658, 0.0574], ["Ga", 0.8338, 0.0007, 0.0576], ["Ga", 0.6662, 0.1666, 0.0565], ["Ga", 0.8332, 0.4994, 0.0566], ["Ga", 0.9999, 0.8331, 0.0568], ["Ga", 0.0001, 0.3332, 0.0567], ["N", 0.0, 0.5, 0.0713], ["N", 0.1667, 0.8333, 0.0713], ["N", 0.0, 0.0, 0.0713], ["N", 0.1667, 0.3333, 0.0713], ["N", 0.3333, 0.6667, 0.0713], ["N", 0.3333, 0.1667, 0.0713], ["N", 0.5, 0.5, 0.0713], ["N", 0.6667, 0.8333, 0.0713], ["N", 0.5, 0.0, 0.0713], ["N", 0.6667, 0.3333, 0.0713], ["N", 0.8333, 0.6667, 0.0713], ["N", 0.8333, 0.1667, 0.0713], ["Ga", 0.0, 0.5, 0.1144], ["Ga", 0.1667, 0.8333, 0.1144], ["Ga", 0.0, 0.0, 0.1144], ["Ga", 0.1667, 0.3333, 0.1144], ["Ga", 0.3333, 0.6667, 0.1144], ["Ga", 0.3333, 0.1667, 0.1144], ["Ga", 0.5, 0.5, 0.1144], ["Ga", 0.6667, 0.8333, 0.1144], ["Ga", 0.5, 0.0, 0.1144], ["Ga", 0.6667, 0.3333, 0.1144], ["Ga", 0.8333, 0.6667, 0.1144], ["Ga", 0.8333, 0.1667, 0.1144], ["N", 0.1667, 0.6667, 0.1285], ["N", 0.3333, 1.0, 0.1285], ["N", 0.1667, 0.1667, 0.1285], ["N", 0.3333, 0.5, 0.1285], ["N", 0.5, 0.8333, 0.1285], ["N", 0.5, 0.3333, 0.1285], ["N", 0.6667, 0.6667, 0.1285], ["N", 0.8333, 1.0, 0.1285], ["N", 0.6667, 0.1667, 0.1285], ["N", 0.8333, 0.5, 0.1285], ["N", 0.0, 0.8333, 0.1285], ["N", 1.0, 0.3333, 0.1285], ["Ga", 0.1667, 0.6667, 0.1715], ["Ga", 0.3333, 1.0, 0.1715], ["Ga", 0.1667, 0.1667, 0.1715], ["Ga", 0.3333, 0.5, 0.1715], ["Ga", 0.5, 0.8333, 0.1715], ["Ga", 0.5, 0.3333, 0.1715], ["Ga", 0.6667, 0.6667, 0.1715], ["Ga", 0.8333, 1.0, 0.1715], ["Ga", 0.6667, 0.1667, 0.1715], ["Ga", 0.8333, 0.5, 0.1715], ["Ga", 0.0, 0.8333, 0.1715], ["Ga", 1.0, 0.3333, 0.1715], ["N", 0.0, 0.5, 0.1856], ["N", 0.1667, 0.8333, 0.1856], ["N", 0.0, 0.0, 0.1856], ["N", 0.1667, 0.3333, 0.1856], ["N", 0.3333, 0.6667, 0.1856], ["N", 0.3333, 0.1667, 0.1856], ["N", 0.5, 0.5, 0.1856], ["N", 0.6667, 0.8333, 0.1856], ["N", 0.5, 0.0, 0.1856], ["N", 0.6667, 0.3333, 0.1856], ["N", 0.8333, 0.6667, 0.1856], ["N", 0.8333, 0.1667, 0.1856], ["Ga", 0.0, 0.5, 0.2287], ["Ga", 0.1667, 0.8333, 0.2287], ["Ga", 0.0, 0.0, 0.2287], ["Ga", 0.1667, 0.3333, 0.2287], ["Ga", 0.3333, 0.6667, 0.2287], ["Ga", 0.3333, 0.1667, 0.2287], ["Ga", 0.5, 0.5, 0.2287], ["Ga", 0.6667, 0.8333, 0.2287], ["Ga", 0.5, 0.0, 0.2287], ["Ga", 0.6667, 0.3333, 0.2287], ["Ga", 0.8333, 0.6667, 0.2287], ["Ga", 0.8333, 0.1667, 0.2287], ["N", 0.1667, 0.6667, 0.2428], ["N", 0.3333, 1.0, 0.2428], ["N", 0.1667, 0.1667, 0.2428], ["N", 0.3333, 0.5, 0.2428], ["N", 0.5, 0.8333, 0.2428], ["N", 0.5, 0.3333, 0.2428], ["N", 0.6667, 0.6667, 0.2428], ["N", 0.8333, 1.0, 0.2428], ["N", 0.6667, 0.1667, 0.2428], ["N", 0.8333, 0.5, 0.2428], ["N", 0.0, 0.8333, 0.2428], ["N", 1.0, 0.3333, 0.2428], ["H", 0.3333, 1.0, 0.2653], ["H", 0.1667, 0.1667, 0.2653], ["H", 0.3333, 0.5, 0.2653], ["H", 0.5, 0.8333, 0.2653], ["H", 0.6667, 0.6667, 0.2653], ["H", 0.6667, 0.1667, 0.2653], ["H", 0.8333, 0.5, 0.2653], ["H", 0.0, 0.8333, 0.2653], ["H", 1.0, 0.3333, 0.2653], ["Sn", 0.9668, 0.3122, 0.8025], ["O", 0.0232, 0.0493, 0.6595], ["O", 0.8037, 0.6922, 0.8979], ["O", 0.1794, 0.7982, 0.6591], ["O", 0.6369, 0.9392, 0.8422], ["Sn", 0.8686, 0.0566, 0.6872], ["Zr", 0.6743, 0.5402, 0.9301], ["O", 0.0005, 0.4804, 0.9581], ["O", 0.9827, 0.3082, 0.9138], ["O", 0.8125, 0.1823, 0.7138], ["O", 0.4904, 0.3899, 0.9039], ["O", 0.5777, 0.958, 0.7671], ["Zr", 0.1543, 0.49, 0.9284], ["O", 0.8498, 0.8322, 0.8467], ["O", 0.0124, 0.6383, 0.7676], ["O", 0.5859, 0.6657, 0.9166], ["Zr", 0.1197, 0.5758, 0.7465], ["O", 0.6666, 0.8541, 0.9632], ["O", 0.3123, 0.2425, 0.8567], ["O", 0.4812, 0.7018, 0.6993], ["O", 0.639, 0.2821, 0.7129], ["O", 0.4959, 0.1377, 0.7591], ["O", 0.6617, 0.2929, 0.658], ["O", 0.4726, 0.8899, 0.9037], ["O", 0.4487, 0.3223, 0.7976], ["Zr", 0.6845, 0.7188, 0.6882], ["O", 0.0605, 0.1354, 0.7148], ["O", 0.299, 0.7068, 0.8339], ["O", 0.6847, 0.1897, 0.9068], ["O", 0.8599, 0.1961, 0.6592], ["O", 0.3145, 0.7135, 0.7673], ["Sn", 0.1517, 0.9869, 0.9372], ["Zr", 0.4231, 0.4709, 0.8695], ["Zr", 0.828, 0.3445, 0.6871], ["O", 0.7909, 0.6423, 0.7118], ["Sn", 0.4485, 0.8493, 0.8601], ["O", 0.7794, 0.1563, 0.7927], ["Zr", 0.7114, 0.7884, 0.8768], ["O", 0.3162, 0.4629, 0.768], ["O", 0.1547, 0.8344, 0.9581], ["Sn", 0.5023, 0.0727, 0.9227], ["O", 0.4757, 0.9815, 0.6561], ["Sn", 0.2514, 0.2353, 0.8131], ["O", 0.792, 0.6324, 0.798], ["O", 0.3417, 0.0895, 0.9102], ["Sn", 0.6805, 0.9348, 0.7999], ["O", 0.7931, 0.9609, 0.9029], ["O", 0.3165, 0.4473, 0.8291], ["Sn", 0.8244, 0.3305, 0.9345], ["Sn", 0.5874, 0.5337, 0.8029], ["Sn", 0.9699, 0.6711, 0.891], ["O", 0.3034, 0.1576, 0.9615], ["Zr", 0.5166, 0.7797, 0.9362], ["O", 0.5489, 0.7011, 0.7999], ["Zr", 0.9433, 0.8371, 0.8095], ["O", 0.6004, 0.5433, 0.8473], ["O", 0.1185, 0.6015, 0.8914], ["O", 0.9577, 0.3665, 0.8439], ["O", 0.4772, 0.9756, 0.7101], ["O", 0.4868, 0.4637, 0.9596], ["Sn", 0.0958, 0.5691, 0.8447], ["O", 0.3693, 0.9763, 0.856], ["Zr", 0.4906, 0.1389, 0.6848], ["O", 0.7974, 0.6482, 0.9613], ["Zr", 0.1034, 0.9714, 0.742], ["O", 0.9608, 0.5041, 0.6587], ["Zr", 0.9355, 0.1075, 0.9278], ["O", 0.0689, 0.8815, 0.7033], ["O", 0.3274, 0.6496, 0.9562], ["O", 0.0057, 0.356, 0.7573], ["O", 0.5196, 0.5419, 0.6602], ["O", 0.8322, 0.493, 0.9117], ["Zr", 0.3582, 0.8008, 0.6822], ["O", 0.8419, 0.696, 0.658], ["O", 0.6651, 0.3343, 0.9572], ["O", 0.5951, 0.4937, 0.7577], ["O", 0.0863, 0.2293, 0.7943], ["O", 0.4892, 0.9694, 0.9589], ["O", 0.1787, 0.348, 0.9578], ["O", 0.7848, 0.8918, 0.712], ["O", 0.0097, 0.6899, 0.8471], ["Zr", 0.162, 0.3145, 0.7456], ["O", 0.2161, 0.3347, 0.6588], ["Zr", 0.3287, 0.3182, 0.9328], ["O", 0.3485, 0.1611, 0.6561], ["Zr", 0.3824, 0.9087, 0.7505], ["O", 0.121, 0.5198, 0.8012], ["O", 0.2271, 0.747, 0.7164], ["Zr", 0.9886, 0.6943, 0.6857], ["O", 0.343, 0.3518, 0.7119], ["O", 0.1445, 0.0192, 0.8248], ["O", 0.7166, 0.875, 0.6575], ["O", 0.24, 0.1815, 0.7617], ["O", 0.4883, 0.6911, 0.869], ["Sn", 0.3419, 0.5051, 0.6852], ["Zr", 0.8222, 0.5842, 0.7533], ["O", 0.9402, 0.5232, 0.7147], ["Zr", 0.7009, 0.1922, 0.7524], ["O", 0.2831, 0.448, 0.9048], ["Sn", 0.3357, 0.599, 0.7994], ["O", 0.1807, 0.4642, 0.7137], ["O", 0.3043, 0.6298, 0.6556], ["O", 0.8587, 0.9467, 0.7961], ["O", 0.9427, 0.8253, 0.7619], ["O", 0.7652, 0.38, 0.7656], ["O", 0.0963, 0.8793, 0.897], ["O", 0.8356, 0.1702, 0.9591], ["Sn", 0.2097, 0.1712, 0.6833], ["O", 0.9916, 0.9999, 0.9592], ["Zr", 0.2385, 0.0346, 0.8665], ["Zr", 0.4484, 0.2869, 0.749], ["O", 0.2278, 0.9277, 0.7646], ["O", 0.329, 0.1188, 0.7117], ["O", 0.1328, 0.1395, 0.9136]]}, "structure_after_r2scan": {"lattice_angstrom": [[9.567, 5.524, 0.0], [-9.567, 5.524, 0.0], [0.0, 0.0, 45.422]], "sites_fractional": [["Ga", 0.0001, 0.5026, 0.6193], ["Ga", 0.1722, 0.8314, 0.6192], ["Ga", 0.0053, 0.0046, 0.6188], ["Ga", 0.1741, 0.3339, 0.6185], ["Ga", 0.3314, 0.6603, 0.6157], ["Ga", 0.3383, 0.1675, 0.6158], ["Ga", 0.5059, 0.5056, 0.6199], ["Ga", 0.675, 0.8408, 0.6185], ["Ga", 0.5013, 0.9985, 0.6163], ["Ga", 0.6697, 0.3317, 0.6183], ["Ga", 0.8357, 0.6709, 0.6178], ["Ga", 0.8404, 0.1714, 0.6181], ["N", 0.1661, 0.6645, 0.6032], ["N", 0.3346, 0.9985, 0.6031], ["N", 0.1712, 0.168, 0.6034], ["N", 0.3384, 0.4979, 0.6033], ["N", 0.5024, 0.8311, 0.6042], ["N", 0.5059, 0.3381, 0.6046], ["N", 0.6699, 0.6715, 0.6041], ["N", 0.8406, 0.006, 0.6036], ["N", 0.6705, 0.1656, 0.6037], ["N", 0.8328, 0.5011, 0.6041], ["N", 0.0068, 0.8376, 0.6049], ["N", 0.0077, 0.3387, 0.6049], ["Ga", 0.1658, 0.6662, 0.5606], ["Ga", 0.3327, 0.999, 0.5603], ["Ga", 0.1667, 0.1668, 0.5606], ["Ga", 0.3341, 0.4991, 0.5606], ["Ga", 0.5008, 0.8329, 0.5607], ["Ga", 0.5015, 0.3351, 0.5611], ["Ga", 0.6668, 0.6671, 0.5611], ["Ga", 0.8345, 0.001, 0.5608], ["Ga", 0.6675, 0.1667, 0.5606], ["Ga", 0.8332, 0.5002, 0.561], ["Ga", 0.0014, 0.8344, 0.5614], ["Ga", 0.0016, 0.3347, 0.5613], ["N", 0.0, 0.5, 0.5464], ["N", 0.1667, 0.8333, 0.5464], ["N", 0.0, 0.0, 0.5464], ["N", 0.1667, 0.3333, 0.5464], ["N", 0.3333, 0.6667, 0.5464], ["N", 0.3333, 0.1667, 0.5464], ["N", 0.5, 0.5, 0.5464], ["N", 0.6667, 0.8333, 0.5464], ["N", 0.5, 0.0, 0.5464], ["N", 0.6667, 0.3333, 0.5464], ["N", 0.8333, 0.6667, 0.5464], ["N", 0.8333, 0.1667, 0.5464], ["Ga", 0.0, 0.5, 0.5034], ["Ga", 0.1667, 0.8333, 0.5034], ["Ga", 0.0, 0.0, 0.5034], ["Ga", 0.1667, 0.3333, 0.5034], ["Ga", 0.3333, 0.6667, 0.5034], ["Ga", 0.3333, 0.1667, 0.5034], ["Ga", 0.5, 0.5, 0.5034], ["Ga", 0.6667, 0.8333, 0.5034], ["Ga", 0.5, 0.0, 0.5034], ["Ga", 0.6667, 0.3333, 0.5034], ["Ga", 0.8333, 0.6667, 0.5034], ["Ga", 0.8333, 0.1667, 0.5034], ["N", 0.1667, 0.6667, 0.4893], ["N", 0.3333, 1.0, 0.4893], ["N", 0.1667, 0.1667, 0.4893], ["N", 0.3333, 0.5, 0.4893], ["N", 0.5, 0.8333, 0.4893], ["N", 0.5, 0.3333, 0.4893], ["N", 0.6667, 0.6667, 0.4893], ["N", 0.8333, 1.0, 0.4893], ["N", 0.6667, 0.1667, 0.4893], ["N", 0.8333, 0.5, 0.4893], ["N", 0.0, 0.8333, 0.4893], ["N", 1.0, 0.3333, 0.4893], ["Ga", 0.1667, 0.6667, 0.4462], ["Ga", 0.3333, 1.0, 0.4462], ["Ga", 0.1667, 0.1667, 0.4462], ["Ga", 0.3333, 0.5, 0.4462], ["Ga", 0.5, 0.8333, 0.4462], ["Ga", 0.5, 0.3333, 0.4462], ["Ga", 0.6667, 0.6667, 0.4462], ["Ga", 0.8333, 1.0, 0.4462], ["Ga", 0.6667, 0.1667, 0.4462], ["Ga", 0.8333, 0.5, 0.4462], ["Ga", 0.0, 0.8333, 0.4462], ["Ga", 1.0, 0.3333, 0.4462], ["N", 0.0, 0.5, 0.4321], ["N", 0.1667, 0.8333, 0.4321], ["N", 0.0, 0.0, 0.4321], ["N", 0.1667, 0.3333, 0.4321], ["N", 0.3333, 0.6667, 0.4321], ["N", 0.3333, 0.1667, 0.4321], ["N", 0.5, 0.5, 0.4321], ["N", 0.6667, 0.8333, 0.4321], ["N", 0.5, 0.0, 0.4321], ["N", 0.6667, 0.3333, 0.4321], ["N", 0.8333, 0.6667, 0.4321], ["N", 0.8333, 0.1667, 0.4321], ["Ga", 0.0, 0.5, 0.389], ["Ga", 0.1667, 0.8333, 0.389], ["Ga", 0.0, 0.0, 0.389], ["Ga", 0.1667, 0.3333, 0.389], ["Ga", 0.3333, 0.6667, 0.389], ["Ga", 0.3333, 0.1667, 0.389], ["Ga", 0.5, 0.5, 0.389], ["Ga", 0.6667, 0.8333, 0.389], ["Ga", 0.5, 0.0, 0.389], ["Ga", 0.6667, 0.3333, 0.389], ["Ga", 0.8333, 0.6667, 0.389], ["Ga", 0.8333, 0.1667, 0.389], ["N", 0.1667, 0.6667, 0.3749], ["N", 0.3333, 1.0, 0.3749], ["N", 0.1667, 0.1667, 0.3749], ["N", 0.3333, 0.5, 0.3749], ["N", 0.5, 0.8333, 0.3749], ["N", 0.5, 0.3333, 0.3749], ["N", 0.6667, 0.6667, 0.3749], ["N", 0.8333, 1.0, 0.3749], ["N", 0.6667, 0.1667, 0.3749], ["N", 0.8333, 0.5, 0.3749], ["N", 0.0, 0.8333, 0.3749], ["N", 1.0, 0.3333, 0.3749], ["H", 0.3333, 1.0, 0.3524], ["H", 0.1667, 0.1667, 0.3524], ["H", 0.3333, 0.5, 0.3524], ["H", 0.5, 0.8333, 0.3524], ["H", 0.6667, 0.6667, 0.3524], ["H", 0.6667, 0.1667, 0.3524], ["H", 0.8333, 0.5, 0.3524], ["H", 0.0, 0.8333, 0.3524], ["H", 1.0, 0.3333, 0.3524], ["Ga", 0.9958, 0.4979, 0.9991], ["Ga", 0.1622, 0.8328, 0.9982], ["Ga", 0.9942, 0.9978, 0.0002], ["Ga", 0.1632, 0.3336, 0.9993], ["Ga", 0.3279, 0.663, 0.9989], ["Ga", 0.3284, 0.1648, 0.0013], ["Ga", 0.4972, 0.4972, 0.0], ["Ga", 0.6649, 0.8337, 0.0024], ["Ga", 0.4961, 0.9971, 0.9991], ["Ga", 0.6629, 0.3332, 0.9986], ["Ga", 0.8283, 0.6657, 0.9997], ["Ga", 0.8295, 0.1644, 0.9999], ["N", 0.163, 0.6658, 0.0125], ["N", 0.3302, 0.998, 0.0136], ["N", 0.1615, 0.1666, 0.0141], ["N", 0.3306, 0.4991, 0.0136], ["N", 0.4927, 0.8299, 0.0141], ["N", 0.4974, 0.3307, 0.0141], ["N", 0.6613, 0.6643, 0.0147], ["N", 0.8319, 0.0013, 0.0149], ["N", 0.6625, 0.1652, 0.013], ["N", 0.8307, 0.4985, 0.0135], ["N", 0.9962, 0.8321, 0.0137], ["N", 0.9971, 0.3324, 0.0138], ["Ga", 0.1662, 0.6667, 0.0563], ["Ga", 0.333, 0.9994, 0.0567], ["Ga", 0.1657, 0.167, 0.057], ["Ga", 0.3331, 0.5001, 0.0568], ["Ga", 0.4983, 0.8328, 0.057], ["Ga", 0.5002, 0.3331, 0.057], ["Ga", 0.666, 0.666, 0.0573], ["Ga", 0.8339, 0.0008, 0.0575], ["Ga", 0.666, 0.1666, 0.0565], ["Ga", 0.8331, 0.4997, 0.0566], ["Ga", 0.9996, 0.8331, 0.0567], ["Ga", 0.9999, 0.3333, 0.0568], ["N", 0.0, 0.5, 0.0713], ["N", 0.1667, 0.8333, 0.0713], ["N", 0.0, 0.0, 0.0713], ["N", 0.1667, 0.3333, 0.0713], ["N", 0.3333, 0.6667, 0.0713], ["N", 0.3333, 0.1667, 0.0713], ["N", 0.5, 0.5, 0.0713], ["N", 0.6667, 0.8333, 0.0713], ["N", 0.5, 0.0, 0.0713], ["N", 0.6667, 0.3333, 0.0713], ["N", 0.8333, 0.6667, 0.0713], ["N", 0.8333, 0.1667, 0.0713], ["Ga", 0.0, 0.5, 0.1144], ["Ga", 0.1667, 0.8333, 0.1144], ["Ga", 0.0, 0.0, 0.1144], ["Ga", 0.1667, 0.3333, 0.1144], ["Ga", 0.3333, 0.6667, 0.1144], ["Ga", 0.3333, 0.1667, 0.1144], ["Ga", 0.5, 0.5, 0.1144], ["Ga", 0.6667, 0.8333, 0.1144], ["Ga", 0.5, 0.0, 0.1144], ["Ga", 0.6667, 0.3333, 0.1144], ["Ga", 0.8333, 0.6667, 0.1144], ["Ga", 0.8333, 0.1667, 0.1144], ["N", 0.1667, 0.6667, 0.1285], ["N", 0.3333, 1.0, 0.1285], ["N", 0.1667, 0.1667, 0.1285], ["N", 0.3333, 0.5, 0.1285], ["N", 0.5, 0.8333, 0.1285], ["N", 0.5, 0.3333, 0.1285], ["N", 0.6667, 0.6667, 0.1285], ["N", 0.8333, 1.0, 0.1285], ["N", 0.6667, 0.1667, 0.1285], ["N", 0.8333, 0.5, 0.1285], ["N", 0.0, 0.8333, 0.1285], ["N", 1.0, 0.3333, 0.1285], ["Ga", 0.1667, 0.6667, 0.1715], ["Ga", 0.3333, 1.0, 0.1715], ["Ga", 0.1667, 0.1667, 0.1715], ["Ga", 0.3333, 0.5, 0.1715], ["Ga", 0.5, 0.8333, 0.1715], ["Ga", 0.5, 0.3333, 0.1715], ["Ga", 0.6667, 0.6667, 0.1715], ["Ga", 0.8333, 1.0, 0.1715], ["Ga", 0.6667, 0.1667, 0.1715], ["Ga", 0.8333, 0.5, 0.1715], ["Ga", 0.0, 0.8333, 0.1715], ["Ga", 1.0, 0.3333, 0.1715], ["N", 0.0, 0.5, 0.1856], ["N", 0.1667, 0.8333, 0.1856], ["N", 0.0, 0.0, 0.1856], ["N", 0.1667, 0.3333, 0.1856], ["N", 0.3333, 0.6667, 0.1856], ["N", 0.3333, 0.1667, 0.1856], ["N", 0.5, 0.5, 0.1856], ["N", 0.6667, 0.8333, 0.1856], ["N", 0.5, 0.0, 0.1856], ["N", 0.6667, 0.3333, 0.1856], ["N", 0.8333, 0.6667, 0.1856], ["N", 0.8333, 0.1667, 0.1856], ["Ga", 0.0, 0.5, 0.2287], ["Ga", 0.1667, 0.8333, 0.2287], ["Ga", 0.0, 0.0, 0.2287], ["Ga", 0.1667, 0.3333, 0.2287], ["Ga", 0.3333, 0.6667, 0.2287], ["Ga", 0.3333, 0.1667, 0.2287], ["Ga", 0.5, 0.5, 0.2287], ["Ga", 0.6667, 0.8333, 0.2287], ["Ga", 0.5, 0.0, 0.2287], ["Ga", 0.6667, 0.3333, 0.2287], ["Ga", 0.8333, 0.6667, 0.2287], ["Ga", 0.8333, 0.1667, 0.2287], ["N", 0.1667, 0.6667, 0.2428], ["N", 0.3333, 1.0, 0.2428], ["N", 0.1667, 0.1667, 0.2428], ["N", 0.3333, 0.5, 0.2428], ["N", 0.5, 0.8333, 0.2428], ["N", 0.5, 0.3333, 0.2428], ["N", 0.6667, 0.6667, 0.2428], ["N", 0.8333, 1.0, 0.2428], ["N", 0.6667, 0.1667, 0.2428], ["N", 0.8333, 0.5, 0.2428], ["N", 0.0, 0.8333, 0.2428], ["N", 1.0, 0.3333, 0.2428], ["H", 0.3333, 1.0, 0.2653], ["H", 0.1667, 0.1667, 0.2653], ["H", 0.3333, 0.5, 0.2653], ["H", 0.5, 0.8333, 0.2653], ["H", 0.6667, 0.6667, 0.2653], ["H", 0.6667, 0.1667, 0.2653], ["H", 0.8333, 0.5, 0.2653], ["H", 0.0, 0.8333, 0.2653], ["H", 1.0, 0.3333, 0.2653], ["Sn", 0.9336, 0.3228, 0.7969], ["O", 0.0228, 0.0467, 0.6594], ["O", 0.794, 0.6847, 0.8954], ["O", 0.1766, 0.7961, 0.6594], ["O", 0.6287, 0.9262, 0.84], ["Sn", 0.8644, 0.0489, 0.6863], ["Zr", 0.6704, 0.5414, 0.9296], ["O", 0.9977, 0.4808, 0.958], ["O", 0.9796, 0.3089, 0.9136], ["O", 0.8013, 0.1657, 0.7132], ["O", 0.4826, 0.3891, 0.9039], ["O", 0.5627, 0.9457, 0.7669], ["Zr", 0.1496, 0.4911, 0.928], ["O", 0.8281, 0.8155, 0.8436], ["O", 0.0031, 0.6222, 0.7686], ["O", 0.5864, 0.6722, 0.917], ["Zr", 0.1184, 0.575, 0.7454], ["O", 0.665, 0.8572, 0.9631], ["O", 0.2919, 0.232, 0.856], ["O", 0.4817, 0.6998, 0.6998], ["O", 0.6425, 0.2767, 0.7144], ["O", 0.482, 0.1299, 0.7603], ["O", 0.6618, 0.2917, 0.6588], ["O", 0.4719, 0.8882, 0.9025], ["O", 0.4215, 0.3095, 0.7977], ["Zr", 0.6828, 0.7121, 0.6885], ["O", 0.0537, 0.1317, 0.7141], ["O", 0.2923, 0.7001, 0.8329], ["O", 0.6805, 0.1886, 0.9068], ["O", 0.8611, 0.1945, 0.6591], ["O", 0.3077, 0.7131, 0.7674], ["Sn", 0.1499, 0.9881, 0.9364], ["Zr", 0.4078, 0.4589, 0.8683], ["Zr", 0.8275, 0.338, 0.6876], ["O", 0.7783, 0.6263, 0.7115], ["Sn", 0.4421, 0.8417, 0.8588], ["O", 0.7735, 0.1327, 0.7894], ["Zr", 0.7027, 0.7865, 0.8762], ["O", 0.3131, 0.4583, 0.7664], ["O", 0.155, 0.8384, 0.9579], ["Sn", 0.4967, 0.0683, 0.9215], ["O", 0.4748, 0.9811, 0.6568], ["Sn", 0.2219, 0.2254, 0.8126], ["O", 0.781, 0.6056, 0.7991], ["O", 0.3339, 0.079, 0.9086], ["Sn", 0.6773, 0.92, 0.7979], ["O", 0.7955, 0.9613, 0.9014], ["O", 0.2998, 0.4404, 0.829], ["Sn", 0.8201, 0.3302, 0.9344], ["Sn", 0.5762, 0.516, 0.8028], ["Sn", 0.9631, 0.6686, 0.8893], ["O", 0.3038, 0.1589, 0.9607], ["Zr", 0.5128, 0.7814, 0.9367], ["O", 0.5422, 0.6865, 0.7984], ["Zr", 0.9299, 0.8116, 0.8091], ["O", 0.5837, 0.524, 0.8466], ["O", 0.1084, 0.5973, 0.8889], ["O", 0.9257, 0.3761, 0.8389], ["O", 0.4747, 0.9763, 0.7116], ["O", 0.4846, 0.4666, 0.9596], ["Sn", 0.0859, 0.5677, 0.8417], ["O", 0.3605, 0.9666, 0.8544], ["Zr", 0.4906, 0.1393, 0.6854], ["O", 0.7947, 0.6496, 0.9606], ["Zr", 0.0618, 0.9531, 0.7418], ["O", 0.9585, 0.5006, 0.6591], ["Zr", 0.9321, 0.1066, 0.9275], ["O", 0.0603, 0.8758, 0.7035], ["O", 0.3244, 0.65, 0.9562], ["O", 0.0039, 0.3593, 0.7536], ["O", 0.5177, 0.5387, 0.6606], ["O", 0.8289, 0.4936, 0.9117], ["Zr", 0.3599, 0.8009, 0.6827], ["O", 0.8405, 0.695, 0.6582], ["O", 0.6646, 0.3369, 0.9574], ["O", 0.5901, 0.4656, 0.7588], ["O", 0.068, 0.2393, 0.7935], ["O", 0.4868, 0.9698, 0.9583], ["O", 0.1753, 0.3511, 0.9579], ["O", 0.7986, 0.8865, 0.7121], ["O", 0.0099, 0.6992, 0.8453], ["Zr", 0.1512, 0.3089, 0.7454], ["O", 0.2156, 0.3327, 0.6589], ["Zr", 0.3248, 0.3221, 0.9335], ["O", 0.348, 0.1604, 0.6565], ["Zr", 0.3624, 0.9053, 0.7508], ["O", 0.1165, 0.5158, 0.7997], ["O", 0.2247, 0.7487, 0.7161], ["Zr", 0.9854, 0.6891, 0.6852], ["O", 0.3342, 0.3457, 0.7124], ["O", 0.1274, 0.009, 0.8244], ["O", 0.7135, 0.8743, 0.6584], ["O", 0.2138, 0.1664, 0.7625], ["O", 0.4813, 0.6834, 0.8684], ["Sn", 0.3402, 0.503, 0.6853], ["Zr", 0.8142, 0.5635, 0.7528], ["O", 0.9352, 0.5196, 0.715], ["Zr", 0.6805, 0.1639, 0.7515], ["O", 0.2784, 0.4494, 0.9047], ["Sn", 0.3286, 0.5913, 0.7983], ["O", 0.1788, 0.4651, 0.7126], ["O", 0.3065, 0.6316, 0.656], ["O", 0.8532, 0.9266, 0.792], ["O", 0.9141, 0.7861, 0.76], ["O", 0.7787, 0.3544, 0.7708], ["O", 0.0863, 0.8766, 0.8963], ["O", 0.8339, 0.1711, 0.9589], ["Sn", 0.2073, 0.1687, 0.6836], ["O", 0.99, 0.0005, 0.959], ["Zr", 0.2286, 0.025, 0.8646], ["Zr", 0.4233, 0.2705, 0.75], ["O", 0.199, 0.9169, 0.7625], ["O", 0.3283, 0.1183, 0.7119], ["O", 0.1305, 0.1424, 0.9141]]}, "definitions": "The barrier for holes is the channel's valence edge less the insulator's, and that for electrons is the insulator's conduction edge less the channel's. By our own rule, the glass's valence edge passes over one filled level for every 20 anions, which in oxides usually puts it 0.2 to 0.7 eV under the highest, and with nitrogen can put it further. Its conduction edge passes over up to as many empty levels that are spread over fewer than ten atoms.", "run_times": ["r²SCAN and HSE06 on the channel's crystal (4 atoms): 11 s on 16 vCPUs (Intel Xeon).", "melt, quench and vibrations of the glass with PET-MAD, 6 runs (105 atoms): 2,635 to 2,782 s each on 4 vCPUs (AMD EPYC).", "r²SCAN relaxation of the glass in the DFT code, 6 runs (105 atoms): 156 to 496 s each on 16 vCPUs (AMD EPYC, Intel Xeon).", "levels of the glass in the DFT code, once with HSE06 and twice with dielectric-dependent PBE0, 6 runs (105 atoms): 268 to 823 s each on 16 vCPUs (AMD EPYC, Intel Xeon).", "melt and quench of the insulator on the channel with PET-MAD, 10 runs (282 atoms): 1,412 to 3,982 s each on 16 vCPUs (AMD EPYC).", "r²SCAN relaxation of the stack in the DFT code, 10 runs (372 atoms): 296 to 666 s each on 16 vCPUs (AMD EPYC, Intel Xeon)."]}